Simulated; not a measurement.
{"formula": "YZr4Rh5", "space_group": "P4/mmm", "property": "electric field gradients and quadrupole couplings", "method": {"name": "r²SCAN", "program": "dft", "known_error": "In our tests on 74 crystals, 83 quadrupole couplings of various elements lay typically 10% from the measured ones, and within 25% four times in five, though small ones can be far off."}, "notes": ["The gradients are for atoms at rest. Vzz is the tensor's principal value of largest size. A coupling is the size of eQVzz/h, for the isotope's tabulated quadrupole moment Q (Stone, IAEA, INDC(NDS)-0833, 2021). A site's number counts its element's sites in the structure's order."], "caution": "Some of these results are doubtful; see the notes after them.", "structure": {"cell": {"a": 3.28, "c": 16.949}, "sites": [["Y", "1a", 0, 0, 0], ["Zr", "2g", 0, 0, 0.2078], ["Zr", "2g", 0, 0, 0.4036], ["Rh", "1d", 0.5, 0.5, 0.5], ["Rh", "2h", 0.5, 0.5, 0.1208], ["Rh", "2h", 0.5, 0.5, 0.3084]], "relaxed_in": "r²SCAN", "starting_structure": "a calculated one from the Alexandria database"}, "values": {"sites": {"Y": {"Vzz_1e21_V_per_m2": -7.93, "asymmetry": 0.0}, "Zr1": {"Vzz_1e21_V_per_m2": 0.54, "asymmetry": 0.0, "Vzz_axis": "along c", "isotope": "91Zr", "quadrupole_coupling_size_MHz": 2.28, "highest_NQR_line_MHz": 0.685}, "Zr2": {"Vzz_1e21_V_per_m2": 0.53, "asymmetry": 0.0, "Vzz_axis": "along c", "isotope": "91Zr", "quadrupole_coupling_size_MHz": 2.26, "highest_NQR_line_MHz": 0.679}, "Rh1": {"Vzz_1e21_V_per_m2": -1.02, "asymmetry": 0.0}, "Rh2": {"Vzz_1e21_V_per_m2": -3.24, "asymmetry": 0.0}, "Rh3": {"Vzz_1e21_V_per_m2": -1.46, "asymmetry": 0.0}}}, "ground_state": {"method": "r²SCAN", "program": "dft", "energy_above_hull_meV_per_atom": 45, "magnetic_order": "none"}, "notes_on_the_results": {"notes": ["At Y, Rh1, Rh2 and Rh3, a coarser mesh of k-points may change the gradient by up to a quarter, or by 0.04 × 10²¹ V/m² where it is small."]}, "run_times": {"this_property": ["r²SCAN single point with electric field gradients (10 atoms, 2,166 k-points): 19 s on 16 vCPUs (AMD EPYC).", "r²SCAN single point with electric field gradients (10 atoms, 1,024 k-points): 34 s on 4 vCPUs (AMD EPYC).", "Together these used 7.3 vCPU-minutes."]}}